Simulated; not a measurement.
{"formula": "Sc4Ni2Ru", "space_group": "R-3m", "property": "plasma frequency and Fermi velocity", "method": {"name": "r²SCAN", "program": "The DFT code and BoltzTraP2 26.3.1", "known_error": "In our tests on 28 metals, its plasma frequencies missed the measured ones by 13% in the median and were mostly too high, most of all in the magnets Fe and FeSn, at 1.7 and 2.6 times the measured."}, "notes": ["BoltzTraP2 interpolated the bands from 169 irreducible k-points. The sums over the Fermi surface are at 300 K, without spin–orbit coupling. The plasma frequency is Drude's, unscreened. All electrons are taken to have one mean free path λ, which isn't calculated. Correlations that make electrons heavier are left out."], "values": {"plasma_frequency_eV": 3.95, "rms_fermi_velocity_1e5_m_per_s": 4.5, "resistivity_times_mean_free_path_1e-16_ohm_m2": 14.5, "lowest_plasma_frequency_eV": 3.87, "highest_plasma_frequency_eV": 4.09, "resistivity_times_mean_free_path_along_best_axis_1e-16_ohm_m2": 13.8, "resistivity_times_mean_free_path_along_worst_axis_1e-16_ohm_m2": 14.9}, "structure": {"cell": {"a": 4.448, "c": 21.742}, "sites": [["Sc", "6c", 0, 0, 0.1252], ["Sc", "6c", 0, 0, 0.3772], ["Ni", "6c", 0, 0, 0.253], ["Ru", "3a", 0, 0, 0]], "relaxed_in": "r²SCAN", "starting_structure": "a calculated one from the Alexandria database"}, "ground_state": {"method": "r²SCAN", "program": "dft", "energy_above_hull_meV_per_atom": 46, "magnetic_order": "none"}, "notes_on_the_results": {"notes": ["The plasma frequency is 3.87 eV in the ab plane and 4.09 along c, with a root mean square of 3.95. On their own k-mesh, these sums have 0.52 states per eV and atom at the Fermi level.", "The resistivity times λ is 14.9 × 10⁻¹⁶ Ω m² in the ab plane and 13.8 along c, with a harmonic mean of 14.5."]}, "run_times": {"this_property": ["r²SCAN single point with band energies, 2 runs (7 atoms, 392 k-points): 15 s (bands at 88 k-points) and 21 s (bands at 169 k-points) on 4 vCPUs (Intel Xeon).", "r²SCAN single point with band energies (7 atoms, 392 k-points, bands at 320 k-points): 9 s on 16 vCPUs (AMD EPYC).", "BoltzTraP2, band interpolation and Boltzmann transport, 2 runs (7 atoms, 4 bands): 3 s (88 irreducible k-points) and 3 s (169 irreducible k-points) on 4 vCPUs (AMD EPYC).", "Together these used 5.2 vCPU-minutes."]}}